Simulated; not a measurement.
{"formula": "Hf6PdSb2", "space_group": "P-62m", "property": "optical response and colour of a metal", "method": {"name": "r²SCAN", "program": "dft", "known_error": "In our tests on 21 metals, its reflectance near 633 nm missed the measured one by 4 percentage points in the median, but by 19 to 28 in copper, TiN and AuAl₂, and in an earlier test by 38 in VN."}, "notes": ["The spectrum is that of independent particles, without local fields or spin–orbit coupling. The free electrons' damping isn't calculated, but taken as 0.1 eV. The transitions between bands are smeared by 0.1 eV, and their lifetimes, which would smooth peaks and dips, are left out.", "A reflectance is a flat surface's at normal incidence, and the colour is that of its mirror reflection in daylight. They and ε are means over polarisations. The film is free-standing and has that mean ε, and the sunlight is AM1.5G. The sphere is far smaller than the wavelength, and a value for a range is a mean over photon energy.", "The lowest plasmon is taken as the first energy at which ε₁ rises through zero with an ε₂ under 2, or under 5 if that zero is sharp. The strongest peak of energy loss can lie far higher. Over 8 eV ε₁ often grazes zero, so the plasmon can be many eV wide, and another zero could have counted. Its energy hasn't been tested against measurement."], "caution": "Some of these results are doubtful; see the notes after them.", "structure": {"cell": {"a": 7.763, "c": 3.64}, "sites": [["Hf", "3f", 0.4029, 0, 0], ["Hf", "3g", 0.7489, 0, 0.5], ["Pd", "1a", 0, 0, 0], ["Sb", "2d", "1/3", "2/3", 0.5]], "relaxed_in": "r²SCAN", "starting_structure": "a calculated one from the Alexandria database"}, "values": {"unscreened_plasma_energy_of_free_electrons_eV": 3.41, "least_unscreened_plasma_energy_over_polarisations_eV": 1.52, "polarisation_of_plasmon_and_onset": "along c", "lowest_plasmon_eV": 17.93, "interband_onset_eV": null, "reflectance_percent": {"450 nm": 50, "550 nm": 52, "633 nm": 57, "650 nm": 58}, "permittivity_at_633_nm": {"ε1": -2.1, "ε2": 21}, "interband_ε2": {"0.5 eV": 26, "0.75 eV": 31, "1 eV": 25, "1.25 eV": 29, "1.5 eV": 31, "2 eV": 20, "3 eV": 14, "5 eV": 11}, "plasmonic_quality_−ε1/ε2_at_633_nm": 0.1, "colour_CIELAB": {"L*": 77, "a*": 0, "b*": 3, "C*": 3}, "sunlight_absorbed_by_an_opaque_piece_percent": 44, "daylight_through_a_10_nm_film_percent": 24, "width_of_hyperbolic_range_eV": 0.04, "absorption_of_a_small_sphere_in_water_um2_per_um3": {"400 to 700 nm": 15, "700 to 1350 nm": 4.1}, "mean_interband_ε2_from_800_to_2500_nm": 29}, "ground_state": {"method": "r²SCAN", "program": "dft", "energy_above_hull_meV_per_atom": 0, "magnetic_order": "none"}, "notes_on_the_results": {"notes": ["The free electrons' plasma energy is 3.41 eV (1.5 across c and 5.5 along c). The plasmon is given for light polarised along c, where the crystal conducts best. That polarisation's ε₁ first rises through zero at 1.11 eV, but with an ε₂ of 19 that is too damped to count as a plasmon. The lowest zero that is sharp, or has little loss, is the plasmon at 17.93 eV.", "Up to 8 eV, the mean ε₂ of the transitions between bands has local peaks of 32 at 1.6 eV and 12 at 4.7 eV. For light polarised along c, the ε₂ of the transitions between bands is already over 1 at 0.3 eV, the lowest energy that is looked at, so no onset is given. A clear window, in which it stays under 1 just above the plasmon, is looked for only where the plasmon lies under 5 eV.", "At 633 nm, by axis, ε is 0.71 + 21i across c and −7.8 + 21i along c. Depending on the polarisation, it reflects 54% across c and 62% along c, a contrast of 9 points by the unrounded values.", "Between 0.5 and 5 eV, a small sphere of it in water absorbs with its most prominent peak at 4.24 eV, where its cross-section for each volume is 39 μm² per μm³ and ε is 0.48 + 7.3i for the polarisation that absorbs most. The sphere's plasmon needs ε₁ near −3.5 and a small ε₂.", "From 1.73 eV to 3.31 eV, ε₁ is negative for one polarisation and positive for another, and that is the widest of several such stretches. But to count as hyperbolic it has to be larger in size than ε₂ in both, and no such range is 0.05 eV wide. Within that stretch it comes nearest at 2.29 eV, where ε is 4.5 + 19i across c and −4.6 + 19i along c.", "Its free electrons move almost only along one direction. Such a metal often opens a gap by a Peierls distortion, which needs a larger cell or less symmetry than the relaxation allows."]}, "run_times": {"this_property": ["r²SCAN single point with independent-particle optics (9 atoms, 432 k-points, 194 bands, k·p interpolation between the k-points): 2.9 min on 4 vCPUs (AMD EPYC)."]}}